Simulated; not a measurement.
{"formula": "ZnGeAs2", "space_group": "I-42d", "property": "relaxed structure and ground state", "method": {"name": "PBEsol", "program": "dft", "in_general": "The crystal is relaxed with density functional theory in a plane-wave PAW code, using PBEsol, a GGA functional, with spin. DFT starts from a learned potential's guess (PET-MAD or PET-OMat) where that lies near the starting structure, and from the starting structure too where the guess goes far. A few collinear magnetic orders are tried wherever a moment survives, and the relaxation keeps the starting symmetry unless such an order lowers it. All this is at 0 K, for perfectly ordered crystals, without zero-point energy, spin–orbit coupling, a Hubbard U or long-range dispersion forces."}, "structure": {"cell": {"a": 5.654, "c": 11.186}, "sites": [["Zn", "4a", 0, 0, 0], ["Ge", "4b", 0, 0, 0.5], ["As", "8d", 0.2488, 0.25, 0.125]], "relaxed_in": "PBEsol", "starting_structure": "a measured one from the Crystallography Open Database", "before_relaxation": {"space_group": "I-42d", "cell": {"a": 5.67, "c": 11.15}, "sites": [["Zn", "4a", 0, 0, 0], ["Ge", "4b", 0, 0, 0.5], ["As", "8d", 0.264, 0.25, 0.125]]}}, "values": {"volume_Å3_per_atom": 22.35, "density_g_per_cm3": 5.35, "formation_energy_eV_per_atom": -0.131, "band_gap_eV": 0.16, "least_direct_gap_eV": 0.16, "magnetic_order": "none"}, "measured": ["Measured at an unlisted temperature: a = 5.670 Å and c = 11.150 Å (Pfister, Acta Crystallographica 11, 221, 1958; COD 2310650). The relaxed volume is 0.2% smaller. In the measured cell, the relaxed fractional coordinates put every atom within 0.09 Å of its measured place."], "notes_on_the_results": {"notes": ["Relaxed ZnGeAs₂: space group I-42d, 8 atoms in the primitive cell, 22.35 Å³ per atom, 5.35 g/cm³", "Neighbours: Zn has 4 As at 2.44 Å [ZnAs₄ tetrahedron]. Ge has 4 As at 2.44 Å [GeAs₄ tetrahedron]. As has 2 Zn at 2.44 Å and 2 Ge at 2.44 Å. The shortest Zn–Zn distance is 3.98 Å, Zn–Ge 3.98 Å and Ge–Ge 3.98 Å.", "Formation energy: −0.131 eV per atom, from hcp Zn (space group P6_3/mmc), Ge (space group Fd-3m) and grey As (space group R-3m).", "Magnetism: no moments survive from a start with parallel spins.", "Band gap (PBEsol): 0.16 eV, direct, at Γ."]}, "run_times": {"this_calculation": ["PBEsol single point, 5 runs (8 atoms): from 8 s (75 k-points, light settings) to 25 s (75 k-points, spin-polarised) on 4 vCPUs (Intel Xeon), summing to 84 s.", "PBEsol relaxation (8 atoms, 5×5×5 k-mesh, 4 steps): 85 s on 4 vCPUs (Intel Xeon).", "PBEsol single point with band energies, 4 runs (8 atoms, 147 k-points): from 10 s (bands at 13 k-points) to 19 s (bands at 70 k-points) on 4 vCPUs (Intel Xeon), summing to 60 s.", "Together these used 15 vCPU-minutes."]}}